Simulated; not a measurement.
{"formula": "Ga2TiO5", "space_group": "C2/c", "property": "electric field gradients and quadrupole couplings", "method": {"name": "r²SCAN", "program": "dft", "known_error": "In our tests on 74 crystals, 83 quadrupole couplings of various elements lay typically 10% from the measured ones, and within 25% four times in five, though small ones can be far off."}, "notes": ["The gradients are for atoms at rest. Vzz is the tensor's principal value of largest size. A coupling is the size of eQVzz/h, for the isotope's tabulated quadrupole moment Q (Stone, IAEA, INDC(NDS)-0833, 2021). A site's number counts its element's sites in the structure's order.", "The remaining notes are on the crystal's structure and ground state.", "The gap in r²SCAN is typically 20 to 30% too narrow, by our tests."], "caution": "Some of these results are doubtful; see the notes after them.", "structure": {"cell": {"a": 9.965, "b": 4.98, "c": 6.964, "beta": 110.38}, "sites": [["Ga", "8f", 0.1367, 0.4977, 0.2265], ["Ti", "4a", 0, 0, 0], ["O", "4e", 0, 0.8021, 0.25], ["O", "8f", 0.0855, 0.3348, 0.4497], ["O", "8f", 0.185, 0.1546, 0.1494]], "relaxed_in": "r²SCAN", "starting_structure": "a calculated one from the Alexandria database"}, "values": {"sites": {"Ga": {"Vzz_1e21_V_per_m2": -1.82, "asymmetry": 0.71, "Vzz_axis": "at 43° to its shortest bond (to O)", "isotope": "69Ga", "quadrupole_coupling_size_MHz": 7.51, "highest_NQR_line_MHz": 4.06}, "Ti": {"Vzz_1e21_V_per_m2": 3.68, "asymmetry": 0.84, "isotope": "49Ti", "quadrupole_coupling_size_MHz": 22.0, "highest_NQR_line_MHz": 4.35}, "O1": {"Vzz_1e21_V_per_m2": -3.64, "asymmetry": 0.0, "isotope": "17O", "quadrupole_coupling_size_MHz": 2.25, "highest_NQR_line_MHz": 0.676}, "O2": {"Vzz_1e21_V_per_m2": -4.27, "asymmetry": 0.95, "isotope": "17O", "quadrupole_coupling_size_MHz": 2.64, "highest_NQR_line_MHz": 0.705}, "O3": {"Vzz_1e21_V_per_m2": -6.51, "asymmetry": 0.87, "isotope": "17O", "quadrupole_coupling_size_MHz": 4.03, "highest_NQR_line_MHz": 1.09}}}, "ground_state": {"method": "r²SCAN", "program": "dft", "energy_above_hull_meV_per_atom": 64, "magnetic_order": "none"}, "notes_on_the_results": {"notes": ["By Löwdin's projections, Ga's p orbital along the axis of Vzz holds 0.43 electrons, and the two across it 0.42 each on average. These counts move charge from anions to cations, so they compare only between sites with like neighbours, and to about 0.03 electron. In our tests an imbalance of under 0.2 electron followed the gradient poorly.", "Where the asymmetry is near 1, Vzz's sign and axis say little.", "The remaining notes are on the crystal's structure and ground state.", "Another structure of this formula, one from the Materials Project in space group P2_1, lies 24 meV per atom below the crystal."]}, "run_times": {"this_property": ["r²SCAN single point with electric field gradients (16 atoms, 240 k-points): 8 s on 16 vCPUs (AMD EPYC).", "r²SCAN single point (16 atoms, 240 k-points): 10 s on 16 vCPUs (AMD EPYC).", "Together these used 4.8 vCPU-minutes."]}}